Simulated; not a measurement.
{"formula": "RbNiI3", "space_group": "P6_3/mmc", "property": "electric field gradients and quadrupole couplings", "method": {"name": "r²SCAN+U+rVV10 (U = 2.4 eV on Ni)", "program": "our DFT code", "known_error": "In our tests on 74 crystals, none a known magnet or with a U, 83 quadrupole couplings lay typically 10% from the measured ones, but small ones can be far off, and in four salts with nearly degenerate d orbitals Fe's Mössbauer splittings were mostly 1.6 to 3 times too large."}, "notes": ["The gradients are for atoms at rest. Vzz is the tensor's principal value of largest size. A coupling is the size of eQVzz/h, for the isotope's tabulated quadrupole moment Q (Stone, IAEA, INDC(NDS)-0833, 2021).", "Spin–orbit coupling is left out, which can move the gradients at and beside I. In our tests it moved some heavy elements' by next to nothing, and Bi's in Bi₂Se₃ by over half.", "The gradient at Ni is less sure than the known error says. In our repeats of gradients over 0.3 × 10²¹ V/m² that passed our other checks, our DFT code's and VASP's sizes differed by over a quarter at 17 of 48 sites of Ni and 12 of 44 of Ir, against 4% of all others.", "The gradients are those of the magnetic state, whose order, uneven filling of the orbitals or slight distortion can give a site a gradient or an asymmetry that the structure's symmetry forbids. Where it makes a site's atoms differ, the largest is given. An NQR line leaves out the hyperfine field of that order, which would split it.", "The remaining notes are on the crystal's structure and ground state.", "In our tests on five chlorides and bromides, the gap in r²SCAN with a U was up to 1.5 eV too narrow.", "With spin–orbit coupling a gap in r²SCAN+U+rVV10 is usually too narrow, so it needn't be nearer the real one than the gap without.", "r²SCAN+U+rVV10 can choose the wrong magnetic order, or give one to a crystal that really has none."], "caution": "The crystal's structure or ground state is in some doubt; see the notes after the results.", "values": {"sites": {"Rb": {"Vzz_1e21_V_per_m2": 1.7, "asymmetry": 0.03, "isotope": "87Rb", "quadrupole_coupling_size_MHz": 5.48, "highest_NQR_line_MHz": 2.74}, "Ni": {"Vzz_1e21_V_per_m2": 0.5, "asymmetry": 0.27, "isotope": "61Ni", "quadrupole_coupling_size_MHz": 1.95, "highest_NQR_line_MHz": 0.988}, "I": {"Vzz_1e21_V_per_m2": -26.3, "asymmetry": 0.58, "Vzz_axis": "at right angles to c", "isotope": "127I", "quadrupole_coupling_size_MHz": 437, "highest_NQR_line_MHz": 124}}}, "structure": {"cell": {"a": 7.868, "c": 6.669}, "sites": [["Rb", "2c", "1/3", "2/3", 0.25], ["Ni", "2a", 0, 0, 0], ["I", "6h", 0.8379, 0.6758, 0.25]], "relaxed_in": "r²SCAN+U+rVV10 (U = 2.4 eV on Ni)", "starting_structure": "a guess, made by putting other elements into another crystal's structure, and relaxing or resizing it with learned potentials"}, "ground_state": {"method": "r²SCAN+U+rVV10", "program": "our DFT code", "energy_above_hull_meV_per_atom": 26, "magnetic_order": "antiferromagnetic"}, "notes_on_the_results": {"notes": ["By Löwdin's projections, I's p orbital along the axis of Vzz holds 1.95 electrons, and the two across it 1.79 each on average. These counts move charge from anions to cations, so they compare only between sites with like neighbours, and to about 0.03 electron. In our tests an imbalance of under 0.2 electron followed the gradient poorly.", "The remaining notes are on the crystal's structure and ground state.", "The ground state's band edges weren't searched for again with spin–orbit coupling, so its gap with that may be too wide."]}, "run_times": {"this_property": ["Our DFT code, r²SCAN+U+rVV10 single point with electric field gradients (20 atoms, 108 k-points, spin-polarised): 2.2 min on 16 vCPUs (Intel Xeon).", "Our DFT code, r²SCAN+U+rVV10 single point (20 atoms, 108 k-points, spin-polarised): 1.7 min on 16 vCPUs (Intel Xeon).", "Together these used 63 vCPU-minutes."]}}